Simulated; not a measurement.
{"material": "amorphous Si₀.₆Ca₀.₄O₁.₆ on GaN", "family": "amorphous insulators on GaN and silicon carbide", "design": {"channel": "GaN", "host": "Si", "guest": "Ca", "share": 0.4, "nitrogen": 0}, "what": "one cell of amorphous Si₀.₆Ca₀.₄O₁.₆", "formula": "Ca18O72Si27", "method": "Quenched from the melt with the learned potential PET-MAD, which also gave the vibrations, and relaxed with its cell in r²SCAN (our DFT code). The gap with vibrations is from one snapshot, so its difference from the gap at rest is noisy. A gap is at Γ. It passes over one filled level for every 20 anions, and up to as many empty ones that are spread over fewer than ten atoms. The optical permittivity is from r²SCAN in VASP.", "check_against_measurements": {"summary": "Barriers for holes were compared with 18 photoemission values from three groups, mostly of simple oxides on GaN. A change of insulator within one group's values was 0.63 eV off, against 1.03 eV for predicting no change, but among the metal oxides alone it was hardly better than predicting no change. Barriers for electrons failed the same check (1.6 eV off, no better than no change), and oxynitrides, the interface's own dipole and the other properties are unchecked.", "properties": {"barrier for holes": {"bar": "missed, with an error in a change of 0.63 eV, where 0.5 was allowed and predicting no change gives 1.03", "least_change_taken_as_resolved": "0.65 eV"}}, "failed": {"barrier for electrons": "an error in a change of 1.63 eV, against a bar of 0.50 and 1.60 for predicting no change"}}, "known_limit": "Against 12 measured cases on GaN and SiC, ten of this method's conduction edges were within about 0.8 eV, as often high as low. MgO's was about 3 eV too low, and that of an oxide of Al and Ti 1.5 eV too high. So a change in the barrier for electrons between insulators was no better than predicting none.", "caveats": ["By our own rule, a cell is partly crystallised if its cations' strongest Bragg peak is over half a perfect crystal's. Glassy ones have 0.15 to 0.4 of it, and some lie between.", "The hybrid's gaps of these glasses can miss those of real films by about 2 eV either way. Silica's is 9.9 eV against a measured 8.9 (Afanas'ev and Stesmans, 2000), and MgO's barriers on GaN are 2.3 eV for holes and 0.1 for electrons, against a measured 1.2 and 2.8 (Supardan and colleagues, 2019)."], "quench_ps": 14.1, "partly_crystallised": false, "density_g_cm3": 2.554, "optical_permittivity_zz": 2.453, "gap_ev": {"r2scan": 4.649, "hse06": 5.729, "dielectric_dependent_pbe0": 8.016, "dielectric_dependent_pbe0_with_vibrations": 7.69}, "cations": {"Ca": {"anions_around": 5.556, "median_bond_angstrom": 2.372}, "Si": {"anions_around": 4.0, "median_bond_angstrom": 1.628}}, "largest_force_left_ev_angstrom": 0.054, "structure_from_learned_potential": {"lattice_angstrom": [[12.021, 0.0, 0.0], [0.0, 12.021, 0.0], [0.0, 0.0, 12.021]], "sites_fractional": [["O", 0.6077, 0.2616, 0.0984], ["O", 0.519, 0.9443, 0.2694], ["O", 0.9378, 0.0906, 0.0569], ["O", 0.8067, 0.6607, 0.1044], ["O", 0.5459, 0.3928, 0.3602], ["O", 0.6112, 0.1957, 0.6305], ["O", 0.9385, 0.4319, 0.6489], ["Si", 0.3222, 0.3459, 0.5382], ["O", 0.2727, 0.8298, 0.5441], ["O", 0.9959, 0.0311, 0.6548], ["O", 0.7623, 0.5431, 0.8309], ["O", 0.761, 0.8695, 0.3543], ["O", 0.0941, 0.9534, 0.8579], ["O", 0.1163, 0.6777, 0.796], ["Si", 0.5413, 0.6804, 0.5834], ["O", 0.3781, 0.4642, 0.5011], ["Si", 0.7124, 0.6664, 0.7913], ["Si", 0.3323, 0.0645, 0.7183], ["O", 0.9272, 0.2243, 0.6979], ["Si", 0.829, 0.3996, 0.0983], ["O", 0.8473, 0.2878, 0.1681], ["Si", 0.1665, 0.347, 0.3327], ["Si", 0.3916, 0.9729, 0.2591], ["Ca", 0.6483, 0.8406, 0.1568], ["Si", 0.887, 0.9124, 0.3523], ["O", 0.4325, 0.2699, 0.9654], ["Ca", 0.3434, 0.2755, 0.1256], ["O", 0.7189, 0.4657, 0.148], ["O", 0.6231, 0.6939, 0.8875], ["Ca", 0.9309, 0.8721, 0.8801], ["Ca", 0.0736, 0.3154, 0.572], ["Ca", 0.3525, 0.7377, 0.0587], ["O", 0.3518, 0.0895, 0.1914], ["O", 0.6775, 0.1437, 0.4221], ["Si", 0.0238, 0.9622, 0.544], ["Si", 0.294, 0.5573, 0.2372], ["Ca", 0.0177, 0.1726, 0.1982], ["O", 0.2436, 0.3029, 0.436], ["O", 0.323, 0.5015, 0.1156], ["O", 0.9747, 0.666, 0.959], ["Si", 0.5267, 0.7959, 0.8975], ["O", 0.0305, 0.831, 0.5735], ["Ca", 0.9998, 0.5387, 0.3254], ["O", 0.3264, 0.038, 0.5883], ["O", 0.2286, 0.1281, 0.7855], ["Ca", 0.2866, 0.7659, 0.7392], ["O", 0.7897, 0.2958, 0.5483], ["O", 0.0194, 0.6558, 0.1806], ["O", 0.8943, 0.6694, 0.5245], ["Si", 0.1115, 0.6696, 0.9306], ["Si", 0.2524, 0.4701, 0.995], ["Ca", 0.641, 0.0485, 0.783], ["Ca", 0.9498, 0.6172, 0.7065], ["O", 0.9748, 0.8064, 0.3624], ["O", 0.2208, 0.3419, 0.9996], ["O", 0.8185, 0.7421, 0.7717], ["O", 0.4172, 0.6655, 0.6311], ["Si", 0.7147, 0.1824, 0.542], ["O", 0.2583, 0.6836, 0.2298], ["O", 0.5855, 0.792, 0.525], ["Ca", 0.771, 0.1606, 0.0193], ["Si", 0.2675, 0.9534, 0.4989], ["O", 0.2594, 0.044, 0.9905], ["O", 0.4763, 0.3603, 0.7273], ["O", 0.6324, 0.638, 0.6807], ["O", 0.1333, 0.0188, 0.1751], ["Si", 0.9366, 0.6233, 0.0839], ["Ca", 0.4801, 0.5425, 0.8044], ["O", 0.8182, 0.5664, 0.3108], ["O", 0.1466, 0.5511, 0.9868], ["O", 0.1782, 0.7657, 0.9953], ["O", 0.5176, 0.8241, 0.0286], ["O", 0.0436, 0.3565, 0.3858], ["Si", 0.2064, 0.0141, 0.8685], ["O", 0.4039, 0.5613, 0.3197], ["Ca", 0.6136, 0.9549, 0.4293], ["O", 0.933, 0.4849, 0.0961], ["Si", 0.5641, 0.2771, 0.9712], ["O", 0.5598, 0.8925, 0.8135], ["O", 0.557, 0.5844, 0.481], ["Si", 0.8857, 0.0928, 0.7033], ["O", 0.3123, 0.9522, 0.7947], ["O", 0.4412, 0.141, 0.7375], ["O", 0.332, 0.4933, 0.8909], ["Si", 0.8894, 0.9771, 0.1091], ["O", 0.923, 0.9891, 0.4586], ["Si", 0.7299, 0.4173, 0.8692], ["O", 0.7811, 0.0842, 0.6132], ["O", 0.756, 0.9799, 0.0903], ["Ca", 0.6694, 0.2935, 0.2708], ["O", 0.6039, 0.4058, 0.9157], ["Si", 0.7399, 0.591, 0.2045], ["O", 0.6322, 0.1882, 0.8968], ["O", 0.7541, 0.3465, 0.7572], ["O", 0.1402, 0.0023, 0.4883], ["O", 0.3333, 0.9697, 0.3815], ["O", 0.9481, 0.8659, 0.0675], ["O", 0.1798, 0.2684, 0.2285], ["Si", 0.4917, 0.2483, 0.6619], ["Ca", 0.1042, 0.8159, 0.1726], ["Si", 0.2518, 0.0184, 0.1223], ["Ca", 0.2869, 0.6634, 0.466], ["O", 0.6395, 0.6681, 0.2426], ["Ca", 0.3103, 0.3104, 0.831], ["O", 0.8094, 0.3655, 0.9663], ["O", 0.2406, 0.3526, 0.6434], ["Si", 0.8501, 0.3349, 0.6652], ["O", 0.2027, 0.4776, 0.3014], ["O", 0.1016, 0.6507, 0.4564], ["O", 0.3151, 0.9, 0.1662], ["Si", 0.0009, 0.7349, 0.4795], ["Ca", 0.7279, 0.6859, 0.4242], ["O", 0.4194, 0.2525, 0.5478], ["O", 0.4125, 0.7252, 0.8704], ["Si", 0.4812, 0.493, 0.4114], ["O", 0.9156, 0.9902, 0.2468], ["O", 0.8383, 0.0422, 0.8154]]}, "structure_after_r2scan": {"lattice_angstrom": [[12.172, -0.122, -0.018], [-0.122, 12.011, 0.446], [-0.018, 0.446, 11.721]], "sites_fractional": [["O", 0.6089, 0.2625, 0.1135], ["O", 0.5206, 0.9492, 0.2642], ["O", 0.9357, 0.106, 0.0349], ["O", 0.8152, 0.6632, 0.103], ["O", 0.5348, 0.3937, 0.3626], ["O", 0.6114, 0.1967, 0.6395], ["O", 0.9377, 0.4305, 0.644], ["Si", 0.3182, 0.3442, 0.5531], ["O", 0.2688, 0.8238, 0.5495], ["O", 0.9946, 0.0455, 0.6417], ["O", 0.7672, 0.5442, 0.8317], ["O", 0.7674, 0.8785, 0.3559], ["O", 0.0876, 0.9506, 0.8475], ["O", 0.1165, 0.6724, 0.7873], ["Si", 0.5407, 0.6751, 0.5787], ["O", 0.3751, 0.463, 0.5067], ["Si", 0.7164, 0.6671, 0.7858], ["Si", 0.3421, 0.0519, 0.7166], ["O", 0.9126, 0.2222, 0.7014], ["Si", 0.8296, 0.4004, 0.1014], ["O", 0.8464, 0.2874, 0.1797], ["Si", 0.159, 0.3479, 0.349], ["Si", 0.3942, 0.9747, 0.2537], ["Ca", 0.647, 0.8478, 0.1528], ["Si", 0.8917, 0.9253, 0.3429], ["O", 0.4308, 0.2743, 0.9854], ["Ca", 0.343, 0.2859, 0.1505], ["O", 0.7222, 0.4681, 0.1461], ["O", 0.6379, 0.701, 0.8872], ["Ca", 0.9278, 0.8612, 0.8705], ["Ca", 0.0743, 0.3005, 0.5959], ["Ca", 0.3585, 0.7453, 0.0555], ["O", 0.3509, 0.0938, 0.183], ["O", 0.6629, 0.1553, 0.4213], ["Si", 0.0289, 0.9729, 0.5377], ["Si", 0.2884, 0.5579, 0.2379], ["Ca", 0.0239, 0.176, 0.1804], ["O", 0.238, 0.2992, 0.4539], ["O", 0.3146, 0.499, 0.1185], ["O", 0.9818, 0.6744, 0.96], ["Si", 0.5342, 0.7909, 0.8876], ["O", 0.0238, 0.8391, 0.5706], ["Ca", 0.9899, 0.5394, 0.357], ["O", 0.3483, 0.0243, 0.5856], ["O", 0.2329, 0.1177, 0.7632], ["Ca", 0.2923, 0.7544, 0.7415], ["O", 0.7799, 0.3044, 0.543], ["O", 0.0196, 0.6495, 0.1904], ["O", 0.9013, 0.6688, 0.5136], ["Si", 0.1147, 0.6667, 0.9251], ["Si", 0.2449, 0.4649, 0.9969], ["Ca", 0.6413, 0.0439, 0.8073], ["Ca", 0.951, 0.6119, 0.7044], ["O", 0.9801, 0.8216, 0.3519], ["O", 0.2157, 0.3345, 0.0131], ["O", 0.823, 0.7407, 0.7539], ["O", 0.419, 0.6584, 0.6298], ["Si", 0.7063, 0.1886, 0.5417], ["O", 0.2563, 0.6851, 0.2227], ["O", 0.5851, 0.7876, 0.5117], ["Ca", 0.7622, 0.1685, 0.0428], ["Si", 0.2737, 0.9502, 0.501], ["O", 0.2529, 0.047, 0.9781], ["O", 0.4753, 0.3492, 0.7414], ["O", 0.6314, 0.6346, 0.6806], ["O", 0.1358, 0.0197, 0.171], ["Si", 0.9412, 0.6225, 0.0879], ["Ca", 0.4763, 0.5316, 0.8059], ["O", 0.8118, 0.5577, 0.3174], ["O", 0.14, 0.544, 0.9874], ["O", 0.1893, 0.7597, 0.9814], ["O", 0.5247, 0.83, 0.0165], ["O", 0.0409, 0.358, 0.4079], ["Si", 0.2015, 0.0063, 0.858], ["O", 0.4015, 0.5654, 0.3162], ["Ca", 0.6192, 0.9597, 0.4304], ["O", 0.9336, 0.4851, 0.0925], ["Si", 0.5611, 0.2775, 0.984], ["O", 0.555, 0.8877, 0.7893], ["O", 0.5559, 0.5802, 0.4806], ["Si", 0.8802, 0.0884, 0.6949], ["O", 0.3083, 0.9393, 0.7999], ["O", 0.4482, 0.1248, 0.7519], ["O", 0.3212, 0.4874, 0.8868], ["Si", 0.8942, 0.985, 0.088], ["O", 0.9363, 0.0043, 0.4414], ["Si", 0.7291, 0.4165, 0.8687], ["O", 0.7791, 0.086, 0.6007], ["O", 0.7617, 0.9763, 0.0681], ["Ca", 0.6684, 0.3084, 0.2829], ["O", 0.6048, 0.4061, 0.9183], ["Si", 0.7421, 0.5907, 0.203], ["O", 0.625, 0.1881, 0.9128], ["O", 0.75, 0.3523, 0.7549], ["O", 0.1522, 0.0082, 0.4945], ["O", 0.3346, 0.9642, 0.3774], ["O", 0.9569, 0.8756, 0.06], ["O", 0.1722, 0.2728, 0.2453], ["Si", 0.4926, 0.2416, 0.6759], ["Ca", 0.1059, 0.8123, 0.1672], ["Si", 0.2522, 0.0228, 0.1152], ["Ca", 0.2874, 0.6644, 0.4654], ["O", 0.6451, 0.6691, 0.2364], ["Ca", 0.3063, 0.2976, 0.8457], ["O", 0.8079, 0.363, 0.9701], ["O", 0.2392, 0.3534, 0.6604], ["Si", 0.8437, 0.3371, 0.6608], ["O", 0.1996, 0.4798, 0.3139], ["O", 0.1057, 0.6657, 0.4567], ["O", 0.3188, 0.9045, 0.1598], ["Si", 0.0054, 0.7462, 0.4746], ["Ca", 0.7303, 0.6866, 0.4218], ["O", 0.4123, 0.2496, 0.5647], ["O", 0.4251, 0.7108, 0.8727], ["Si", 0.4763, 0.4935, 0.413], ["O", 0.911, 0.0045, 0.2284], ["O", 0.8343, 0.0215, 0.806]]}, "run_times": ["r²SCAN and HSE06 on the channel's crystal in our DFT code (4 atoms): 11 s on 16 vCPUs (Intel Xeon).", "melt, quench and vibrations of the glass with PET-MAD, 6 runs (117 atoms): 1,856 to 2,880 s each on 4 vCPUs (AMD EPYC).", "r²SCAN relaxation of the glass in our DFT code, 6 runs (117 atoms): 149 to 402 s each on 16 vCPUs (AMD EPYC).", "levels of the glass in our DFT code, once with HSE06 and twice with dielectric-dependent PBE0, 6 runs (117 atoms): 276 to 575 s each on 16 vCPUs (AMD EPYC).", "melt and quench of the insulator on the channel with PET-MAD, 10 runs (294 atoms): 819 to 5,974 s each on 16 vCPUs (AMD EPYC, Intel Xeon).", "r²SCAN relaxation of the stack in our DFT code, 10 runs (384 atoms): 336 to 819 s each on 16 vCPUs (AMD EPYC, Intel Xeon)."]}